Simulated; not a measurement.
{"material": "amorphous Zn₀.₈B₀.₂O₁.₁ on Si", "family": "amorphous insulators on silicon, germanium and other cubic channels", "design": {"channel": "Si", "host": "Zn", "guest": "B", "share": 0.2, "nitrogen": 0}, "what": "one cell of amorphous Zn₀.₈B₀.₂O₁.₁", "formula": "Zn56B14O77", "method": "Quenched from the melt with the learned potential PET-MAD, which also gave the vibrations, and relaxed with its cell in r²SCAN (our DFT code). The gap with vibrations is from one snapshot, so its difference from the gap at rest is noisy. A gap is at Γ. It passes over one filled level for every 20 anions, and up to as many empty ones that are spread over fewer than ten atoms. The optical permittivity is from r²SCAN in VASP.", "check_against_measurements": {"summary": "This method failed its check, against internal photoemission from one group on 12 channels and photoemission from seven groups on silicon. Between channels, a change in the insulator's conduction edge over the channel's valence edge was 0.68 eV off (root mean square), where 0.5 was allowed and predicting no change gives 0.70. A change of insulator was 0.69 eV off for electrons, against 0.64, and 0.87 for holes, against 0.92. Without silica, both were about twice as far off as predicting no change. Against internal photoemission, the conduction edges of insulators other than silica lay 0.5 eV too low on silicon, on average, and 0.5 eV too high on germanium. Barriers for holes were 0.7 eV too high on average, and Al₂O₃'s and HfO₂'s on silicon 0.9 to 2.3 eV too high. Nine of the alloy channels weren't compared, SiGe among them. The channel's gap, which the barrier for electrons subtracts, is unchecked, as are the density, the permittivity and the bonds.", "properties": {}}, "caveats": ["By our own rule, a cell is partly crystallised if its cations' strongest Bragg peak is over half a perfect crystal's. Glassy ones have 0.15 to 0.4 of it, and some lie between.", "The hybrid's gaps of these glasses can miss those of real films by about 2 eV either way. Silica's is 9.9 eV against a measured 8.9 (Afanas'ev and Stesmans, 2000)."], "quench_ps": 15.0, "partly_crystallised": false, "density_g_cm3": 4.561, "optical_permittivity_zz": 3.429, "gap_ev": {"r2scan": 1.982, "hse06": 3.247, "dielectric_dependent_pbe0": 4.39, "dielectric_dependent_pbe0_with_vibrations": 4.224}, "cations": {"B": {"anions_around": 3.071, "median_bond_angstrom": 1.378}, "Zn": {"anions_around": 4.018, "median_bond_angstrom": 1.977}}, "largest_force_left_ev_angstrom": 0.044, "structure_from_learned_potential": {"lattice_angstrom": [[12.275, 0.0, 0.0], [0.0, 12.275, 0.0], [0.0, 0.0, 12.275]], "sites_fractional": [["O", 0.1832, 0.0551, 0.4456], ["Zn", 0.2269, 0.5478, 0.1959], ["B", 0.4571, 0.1286, 0.3205], ["Zn", 0.3073, 0.2148, 0.1585], ["B", 0.219, 0.3611, 0.9814], ["B", 0.1306, 0.6495, 0.7273], ["O", 0.9569, 0.8284, 0.1766], ["O", 0.7219, 0.3415, 0.2319], ["Zn", 0.0283, 0.1339, 0.1825], ["O", 0.7482, 0.6391, 0.6635], ["O", 0.4352, 0.0368, 0.2566], ["O", 0.727, 0.9469, 0.8002], ["B", 0.6729, 0.6524, 0.582], ["Zn", 0.4286, 0.8851, 0.3164], ["O", 0.4977, 0.1165, 0.4217], ["Zn", 0.0454, 0.2413, 0.9301], ["O", 0.9022, 0.7313, 0.8434], ["O", 0.7375, 0.9936, 0.1477], ["O", 0.157, 0.6874, 0.2343], ["O", 0.305, 0.3571, 0.9073], ["B", 0.3877, 0.5776, 0.3927], ["O", 0.9683, 0.0008, 0.2537], ["O", 0.0169, 0.5937, 0.05], ["Zn", 0.6017, 0.4858, 0.9387], ["Zn", 0.8895, 0.7099, 0.6893], ["Zn", 0.5337, 0.6647, 0.7752], ["Zn", 0.2181, 0.8026, 0.1447], ["O", 0.8793, 0.4095, 0.4297], ["Zn", 0.6224, 0.4114, 0.1393], ["Zn", 0.485, 0.6261, 0.2046], ["O", 0.3978, 0.7814, 0.8008], ["Zn", 0.2844, 0.8262, 0.9018], ["O", 0.6949, 0.801, 0.9805], ["O", 0.7796, 0.6395, 0.0453], ["O", 0.619, 0.1411, 0.0921], ["O", 0.6487, 0.4306, 0.6858], ["Zn", 0.9025, 0.6087, 0.9454], ["Zn", 0.6581, 0.2222, 0.9504], ["O", 0.7185, 0.8841, 0.6093], ["O", 0.115, 0.2073, 0.7859], ["O", 0.5606, 0.6419, 0.606], ["B", 0.3545, 0.3318, 0.5809], ["Zn", 0.0614, 0.0727, 0.5375], ["O", 0.1161, 0.7594, 0.7329], ["Zn", 0.8538, 0.304, 0.1731], ["Zn", 0.4391, 0.2861, 0.9774], ["Zn", 0.9792, 0.2345, 0.6967], ["O", 0.9614, 0.9421, 0.9153], ["O", 0.1337, 0.5972, 0.6291], ["Zn", 0.9232, 0.4745, 0.5641], ["O", 0.9103, 0.8524, 0.6198], ["O", 0.4306, 0.2296, 0.2731], ["O", 0.9503, 0.632, 0.558], ["Zn", 0.0051, 0.6795, 0.1853], ["B", 0.8204, 0.8707, 0.5592], ["Zn", 0.4538, 0.7523, 0.5419], ["O", 0.1041, 0.738, 0.4887], ["Zn", 0.5185, 0.9883, 0.5361], ["B", 0.6875, 0.8797, 0.7193], ["Zn", 0.2526, 0.2838, 0.7703], ["O", 0.7748, 0.1174, 0.9966], ["O", 0.2792, 0.5736, 0.0478], ["O", 0.1876, 0.1639, 0.2453], ["O", 0.4884, 0.7872, 0.1829], ["O", 0.1165, 0.3911, 0.9399], ["Zn", 0.8643, 0.6938, 0.4331], ["O", 0.9616, 0.2463, 0.2719], ["O", 0.1495, 0.7859, 0.9761], ["Zn", 0.0356, 0.4402, 0.0816], ["Zn", 0.2041, 0.0063, 0.2995], ["Zn", 0.2286, 0.1992, 0.4356], ["Zn", 0.1549, 0.6288, 0.9724], ["Zn", 0.6662, 0.808, 0.4015], ["B", 0.4474, 0.8418, 0.0921], ["Zn", 0.3453, 0.0653, 0.9062], ["O", 0.096, 0.457, 0.2278], ["O", 0.4453, 0.4965, 0.4419], ["O", 0.8195, 0.8577, 0.4462], ["Zn", 0.8265, 0.8652, 0.8925], ["Zn", 0.5629, 0.2214, 0.5343], ["Zn", 0.3797, 0.5104, 0.9555], ["Zn", 0.1183, 0.3097, 0.2732], ["Zn", 0.2155, 0.7397, 0.3774], ["O", 0.4924, 0.4188, 0.0455], ["Zn", 0.1838, 0.0628, 0.7545], ["Zn", 0.5558, 0.4679, 0.5607], ["O", 0.0127, 0.3928, 0.6595], ["O", 0.9021, 0.2267, 0.8374], ["O", 0.4775, 0.5209, 0.8338], ["B", 0.7094, 0.6878, 0.974], ["O", 0.8844, 0.4887, 0.8408], ["O", 0.1003, 0.9847, 0.6565], ["O", 0.1225, 0.937, 0.1568], ["O", 0.2201, 0.9757, 0.8889], ["O", 0.3469, 0.2906, 0.4775], ["O", 0.9333, 0.3306, 0.047], ["Zn", 0.6531, 0.8563, 0.1297], ["O", 0.705, 0.6678, 0.4761], ["O", 0.1156, 0.31, 0.4345], ["Zn", 0.0435, 0.4571, 0.799], ["O", 0.2769, 0.8664, 0.3006], ["Zn", 0.8335, 0.9105, 0.2553], ["Zn", 0.0426, 0.8155, 0.8608], ["O", 0.5345, 0.2413, 0.8531], ["Zn", 0.1049, 0.9792, 0.9963], ["O", 0.9483, 0.1723, 0.5566], ["Zn", 0.5256, 0.3763, 0.7666], ["O", 0.3292, 0.1448, 0.7666], ["O", 0.4567, 0.3337, 0.6272], ["O", 0.5251, 0.8608, 0.437], ["Zn", 0.4841, 0.1257, 0.7457], ["O", 0.8933, 0.6224, 0.2927], ["O", 0.608, 0.8086, 0.7516], ["O", 0.3571, 0.6736, 0.4421], ["O", 0.7008, 0.3728, 0.9784], ["O", 0.5735, 0.1009, 0.6263], ["B", 0.714, 0.081, 0.0835], ["Zn", 0.8436, 0.3511, 0.9173], ["O", 0.3643, 0.5633, 0.2813], ["B", 0.0756, 0.6309, 0.5293], ["O", 0.6571, 0.6284, 0.8946], ["O", 0.2297, 0.3347, 0.0872], ["Zn", 0.7554, 0.6384, 0.2088], ["O", 0.0912, 0.541, 0.4558], ["B", 0.4297, 0.8762, 0.7459], ["O", 0.2648, 0.3675, 0.6368], ["O", 0.5211, 0.9161, 0.045], ["O", 0.1323, 0.5857, 0.8195], ["O", 0.4285, 0.882, 0.6346], ["B", 0.0177, 0.9186, 0.1951], ["O", 0.6036, 0.3485, 0.4537], ["Zn", 0.753, 0.5115, 0.7595], ["O", 0.0404, 0.1202, 0.0283], ["O", 0.3829, 0.148, 0.0328], ["Zn", 0.489, 0.0629, 0.1121], ["Zn", 0.4586, 0.3502, 0.3734], ["Zn", 0.7353, 0.3754, 0.3807], ["Zn", 0.9907, 0.5021, 0.3402], ["Zn", 0.0806, 0.8465, 0.5996], ["Zn", 0.9058, 0.0877, 0.9177], ["O", 0.3463, 0.8322, 0.0549], ["O", 0.7227, 0.793, 0.2541], ["O", 0.459, 0.9666, 0.8134], ["Zn", 0.959, 0.261, 0.4315], ["Zn", 0.1406, 0.4171, 0.5506], ["O", 0.6201, 0.5612, 0.1968], ["Zn", 0.5866, 0.8961, 0.8903]]}, "structure_after_r2scan": {"lattice_angstrom": [[12.437, 0.124, -0.067], [0.124, 12.298, -0.128], [-0.067, -0.128, 12.011]], "sites_fractional": [["O", 0.1875, 0.0571, 0.4521], ["Zn", 0.2274, 0.5458, 0.1955], ["B", 0.4638, 0.1231, 0.3147], ["Zn", 0.3105, 0.2084, 0.157], ["B", 0.2205, 0.3647, 0.9835], ["B", 0.1285, 0.6511, 0.7285], ["O", 0.9541, 0.8319, 0.1906], ["O", 0.7195, 0.3212, 0.2211], ["Zn", 0.0295, 0.1287, 0.1874], ["O", 0.7472, 0.6335, 0.6703], ["O", 0.4537, 0.0306, 0.2464], ["O", 0.7252, 0.9547, 0.8048], ["B", 0.6733, 0.6522, 0.5863], ["Zn", 0.4307, 0.8834, 0.311], ["O", 0.4909, 0.1133, 0.4229], ["Zn", 0.0456, 0.247, 0.9356], ["O", 0.9027, 0.7352, 0.8442], ["O", 0.7258, 0.9976, 0.1754], ["O", 0.1585, 0.6882, 0.234], ["O", 0.3025, 0.3608, 0.9047], ["B", 0.3911, 0.5757, 0.3905], ["O", 0.969, 0.005, 0.2688], ["O", 0.0131, 0.601, 0.05], ["Zn", 0.5968, 0.4938, 0.9396], ["Zn", 0.8847, 0.7085, 0.6889], ["Zn", 0.5287, 0.6708, 0.7776], ["Zn", 0.2203, 0.8023, 0.1471], ["O", 0.8756, 0.41, 0.4255], ["Zn", 0.6247, 0.4079, 0.1388], ["Zn", 0.4881, 0.6165, 0.2], ["O", 0.4006, 0.785, 0.7998], ["Zn", 0.2828, 0.8272, 0.8991], ["O", 0.7051, 0.8098, 0.984], ["O", 0.7733, 0.6367, 0.0412], ["O", 0.6397, 0.106, 0.0373], ["O", 0.6468, 0.423, 0.6818], ["Zn", 0.8975, 0.6133, 0.9442], ["Zn", 0.6481, 0.2291, 0.9432], ["O", 0.7182, 0.893, 0.6081], ["O", 0.1109, 0.2112, 0.7875], ["O", 0.5628, 0.6431, 0.6076], ["B", 0.3533, 0.3342, 0.5724], ["Zn", 0.0606, 0.0755, 0.5342], ["O", 0.1173, 0.7618, 0.7352], ["Zn", 0.8507, 0.2746, 0.1565], ["Zn", 0.4337, 0.2923, 0.9763], ["Zn", 0.9736, 0.2315, 0.6986], ["O", 0.9586, 0.9448, 0.9267], ["O", 0.1328, 0.5976, 0.6281], ["Zn", 0.9265, 0.4749, 0.5613], ["O", 0.9058, 0.8511, 0.6213], ["O", 0.4418, 0.2232, 0.264], ["O", 0.9497, 0.6324, 0.5575], ["Zn", 0.0062, 0.6838, 0.1924], ["B", 0.818, 0.8753, 0.5589], ["Zn", 0.4549, 0.7523, 0.5415], ["O", 0.0998, 0.7368, 0.4861], ["Zn", 0.5148, 0.9874, 0.5356], ["B", 0.6866, 0.8883, 0.7197], ["Zn", 0.247, 0.2829, 0.7661], ["O", 0.8243, 0.1299, 0.0731], ["O", 0.2773, 0.5745, 0.0448], ["O", 0.1964, 0.164, 0.2502], ["O", 0.4874, 0.7766, 0.1808], ["O", 0.118, 0.3957, 0.9443], ["Zn", 0.863, 0.694, 0.4323], ["O", 0.9656, 0.251, 0.2665], ["O", 0.1501, 0.792, 0.978], ["Zn", 0.0288, 0.4482, 0.0817], ["Zn", 0.2031, 0.0031, 0.3044], ["Zn", 0.2302, 0.2001, 0.4275], ["Zn", 0.1502, 0.6339, 0.9774], ["Zn", 0.6625, 0.8037, 0.4009], ["B", 0.447, 0.8346, 0.091], ["Zn", 0.3445, 0.0656, 0.9044], ["O", 0.0981, 0.4584, 0.2257], ["O", 0.4549, 0.4964, 0.4358], ["O", 0.8175, 0.8612, 0.4429], ["Zn", 0.8271, 0.8702, 0.8946], ["Zn", 0.5665, 0.2176, 0.5328], ["Zn", 0.3753, 0.5143, 0.9469], ["Zn", 0.1184, 0.3107, 0.2681], ["Zn", 0.2181, 0.7386, 0.3808], ["O", 0.494, 0.4229, 0.046], ["Zn", 0.1789, 0.0629, 0.7543], ["Zn", 0.5604, 0.4652, 0.5541], ["O", 0.0122, 0.3909, 0.6596], ["O", 0.895, 0.2184, 0.841], ["O", 0.4741, 0.5215, 0.8277], ["B", 0.7009, 0.6961, 0.98], ["O", 0.8841, 0.4888, 0.8374], ["O", 0.0898, 0.9864, 0.6575], ["O", 0.1181, 0.9359, 0.1667], ["O", 0.2211, 0.9775, 0.8895], ["O", 0.3419, 0.301, 0.4633], ["O", 0.9348, 0.337, 0.0422], ["Zn", 0.6521, 0.8602, 0.1358], ["O", 0.7078, 0.6706, 0.4805], ["O", 0.1124, 0.3077, 0.4335], ["Zn", 0.0453, 0.4572, 0.8009], ["O", 0.2805, 0.8648, 0.3042], ["Zn", 0.8318, 0.9125, 0.2746], ["Zn", 0.0387, 0.8179, 0.8633], ["O", 0.5246, 0.2455, 0.8474], ["Zn", 0.1084, 0.9764, 0.0005], ["O", 0.944, 0.1721, 0.5528], ["Zn", 0.5193, 0.3786, 0.7607], ["O", 0.3222, 0.1428, 0.7616], ["O", 0.4554, 0.3313, 0.6179], ["O", 0.5239, 0.8573, 0.4362], ["Zn", 0.4749, 0.127, 0.7401], ["O", 0.8934, 0.6209, 0.2904], ["O", 0.6107, 0.8161, 0.7492], ["O", 0.3563, 0.6688, 0.4461], ["O", 0.697, 0.3735, 0.9635], ["O", 0.5738, 0.0993, 0.6278], ["B", 0.7331, 0.0772, 0.0985], ["Zn", 0.8427, 0.3531, 0.9134], ["O", 0.3659, 0.5617, 0.2772], ["B", 0.0737, 0.6305, 0.5268], ["O", 0.6242, 0.6456, 0.9166], ["O", 0.2371, 0.3337, 0.0892], ["Zn", 0.7551, 0.6351, 0.2076], ["O", 0.0874, 0.5389, 0.4525], ["B", 0.4301, 0.88, 0.746], ["O", 0.2661, 0.3678, 0.6342], ["O", 0.5208, 0.9061, 0.0457], ["O", 0.1273, 0.5881, 0.8215], ["O", 0.4257, 0.8852, 0.6327], ["B", 0.0149, 0.9208, 0.2079], ["O", 0.6082, 0.3396, 0.4478], ["Zn", 0.7591, 0.4946, 0.7468], ["O", 0.0548, 0.1237, 0.0311], ["O", 0.3931, 0.1495, 0.0299], ["Zn", 0.5047, 0.0626, 0.1001], ["Zn", 0.4639, 0.3452, 0.3684], ["Zn", 0.7376, 0.3657, 0.3709], ["Zn", 0.9862, 0.4968, 0.3355], ["Zn", 0.0731, 0.8467, 0.6004], ["Zn", 0.9106, 0.0938, 0.9378], ["O", 0.3454, 0.8322, 0.0552], ["O", 0.7225, 0.7887, 0.2545], ["O", 0.4587, 0.9702, 0.8152], ["Zn", 0.9591, 0.2613, 0.4286], ["Zn", 0.1407, 0.4173, 0.5489], ["O", 0.6247, 0.5541, 0.2037], ["Zn", 0.5894, 0.9023, 0.8932]]}, "run_times": ["r²SCAN and HSE06 on the channel's crystal in our DFT code (8 atoms): 26 s on 16 vCPUs (Intel Xeon).", "melt, quench and vibrations of the glass with PET-MAD, 6 runs (147 atoms): 1,580 to 2,356 s each on 4 vCPUs (Intel Xeon).", "r²SCAN relaxation of the glass in our DFT code, 6 runs (147 atoms): 173 to 1,139 s each on 16 vCPUs (AMD EPYC, Intel Xeon).", "levels of the glass in our DFT code, once with HSE06 and twice with dielectric-dependent PBE0, 6 runs (147 atoms): 688 to 1,293 s each on 16 vCPUs (AMD EPYC, Intel Xeon).", "melt and quench of the insulator on the channel with PET-MAD, 10 runs (251 atoms): 679 to 1,970 s each on 16 vCPUs (AMD EPYC, Intel Xeon).", "r²SCAN relaxation of the stack in our DFT code, 10 runs (251 atoms): 156 to 364 s each on 16 vCPUs (AMD EPYC, Intel Xeon)."]}